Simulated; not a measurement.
{"formula": "RbSc2Cl6", "space_group": "C2/m", "property": "a calculation that gave no result", "of": {"calculation": "a fit to the energies of spin orders", "settings": {"transition": "Néel"}}, "method": {"name": "a fit to the energies of spin orders, for the crystal as relaxed in r²SCAN+rVV10", "program": "The DFT code for the ground state"}, "notes": ["The remaining notes are on the crystal's structure and ground state.", "Without a U, the gap in r²SCAN+rVV10 of a compound with moments on an open d shell can be several times too narrow.", "r²SCAN+rVV10 can choose the wrong magnetic order, or give one to a crystal that really has none."], "caution": "Some of these results are doubtful; see the notes after them.", "structure": {"cell": {"a": 6.482, "b": 10.959, "c": 7.494, "beta": 92.15}, "sites": [["Rb", "2a", 0, 0, 0], ["Sc", "4h", 0, 0.3472, 0.5], ["Cl", "4i", 0.3736, 0, 0.7196], ["Cl", "8j", 0.1714, 0.178, 0.3136]], "relaxed_in": "r²SCAN+rVV10", "starting_structure": "a calculated one from the Alexandria database"}, "ground_state": {"method": "r²SCAN+rVV10", "program": "dft", "energy_above_hull_meV_per_atom": 21, "magnetic_order": "antiferromagnetic"}, "notes_on_the_results": {"notes": ["Those differ slightly, which adds to the error of any difference between the runs, and can by itself fail a check.", "The calculation in r²SCAN+rVV10 gave no ordering temperature. The couplings were to be fitted to the energies of collinear orders. 13 runs were made, in cells of up to 36 atoms, of which 5 are left out, for moments that changed their sizes or directions. The k-meshes have 24 to 36 points. That leaves too few to fix the couplings, so there are no values. Spins that turn over or change size with their order don't follow a Heisenberg model.", "The remaining notes are on the crystal's structure and ground state.", "The crystal's relaxation began in space group P-31m with 9 atoms in the primitive cell, and didn't keep that symmetry."]}, "run_times": {"this_calculation": ["r²SCAN+rVV10 single point, 16 runs (spin-polarised): from 9 s (18 atoms, 36 k-points) to 32 s (36 atoms, 24 k-points) on 16 vCPUs (Intel Xeon), summing to 4.8 min.", "r²SCAN+rVV10 single point, 2 runs (18 atoms, 36 k-points, spin-polarised): 54 to 71 s each on 16 vCPUs.", "Together these used 1.8 vCPU-hours."]}}